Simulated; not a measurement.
{"step": "CH2CCH2* → CH2CCH* + H*", "face": "NiSi₂(111)", "about": "Part of a network of reactions for the thermal atomic layer deposition of NiSi2 on itself. The slab was cut from the crystal at rev-vdW-DF2's lattice (a = 5.437 Å), and is 10.9 Å thick, with its lowest 50% of atoms held and Si outermost. In rev-vdW-DF2 it had the lowest surface energy of 18 endings of 9 low-index faces that aren't polar, each in its smallest cell, at chemical potentials midway between those of the film's equilibria with its two neighbouring solids. In rev-vdW-DF2's tests of this slab with Cl, CO and an adatom, a finer k-mesh than the energies' moved an energy of adsorption by up to 0.02 eV (2.5%), a wider cell (where the site was the same) by 0.009 eV (1.1%), and more held layers by 0.01 eV (1.2%), where the percentages are of those energies' mean size.", "method": "Plane-wave PAW DFT in our DFT code. rev-vdW-DF2 made the structures and vibrations, from starts that learned potentials proposed, and r²SCAN+rVV10, optB88-vdW and RPBE are single points on those structures. optB88-vdW is close kin to rev-vdW-DF2, so their agreement shows little, and RPBE has no dispersion, so it binds large fragments too weakly. A star marks what is adsorbed. Each fragment is alone in its cell on a clean face, where a film that grows is crowded and rough. Energies are electronic, with no zero-point energy unless they say so. The slab is Ni36Si72, with its lowest 54 atoms held, in a cell of 1.15 nm² by 27.5 Å, with a dipole correction. Its k-mesh is 2×2 shifted for structures and 3×3 shifted for energies, which are extrapolated from a Gaussian smearing of 0.2 eV. Each energy had a search for lower electronic states. rev-vdW-DF2's also tested for a magnet, and the other methods have spin only where it found one. Wavenumbers are with the slab held still, so by the reduced mass the stretch of a bond to one of its atoms is too low, by up to about half where that atom is much the lighter. Reactants and products are each at their lowest found, and apart, from runs that aren't among those timed here. Free molecules and solids were relaxed in rev-vdW-DF2 too, in cells and meshes of their own, and each method has one cutoff for them and the slab. Atoms count as bonded within 1.22 times the sum of their covalent radii plus 0.1 Å, and hollows of different stacking aren't told apart.", "search": "The learned potential PET-MAD began 18 scans and 40 guesses with the bonds half made, and refined the lowest, which it also tried at 24 other places. Another learned potential climbed from 32 copies of the lowest tops. DFT tried 2 of the lowest paths, and a lower one may exist. Moves between sites and conformers are taken to be faster than the step. One calculator jumped between all these structures, which is the likely cause of any warning on its trajectory's energy.", "known_errors": ["Against 15 barriers of small molecules on Ru, Rh, Ir and NiAl, derived from measurements (three are those of functionals that match molecular beams, one of them RPBE), the mean absolute error was 0.41 eV (46% of the mean size) in rev-vdW-DF2, 0.50 (55%) in r²SCAN+rVV10, 0.35 (39%) in optB88-vdW and 0.16 (18%) in RPBE. On average rev-vdW-DF2 put the 7 from the gas 0.56 eV (77%) too low, the 5 splittings on the surface 0.29 eV (31%) too low and the 3 recombinations 0.28 eV (22%) too high. In rev-vdW-DF2, 29 differences between them of over 0.2 eV (0.87 on average) were 58% off, and 86% had the right sign. So rev-vdW-DF2 missed our pass mark (0.2 eV and 25%, with differences under 50% off and 85% right in sign). RPBE met it. Trends between faces are barely tested. No measured case had a halogen, a precursor or a large ligand, or was on Mo or a silicide.", "A random 162 steps were searched again on PET-MAD alone, about three times as hard and from another seed. In rev-vdW-DF2 its top was over 0.1 eV lower (about 14% of a typical barrier) in 24, and that much higher in 11. Only 10 of the lower ones were converged saddles that lead to the products, and those were at most 0.5 eV lower.", "As a test of the program alone, VASP made r²SCAN+rVV10 single points on the same structures for 1099 steps of smaller fragments without spin. Its barriers differed from our DFT code's by a mean 0.004 eV (0.6% of their mean size), and by at most 0.03."], "outcome": "The top is a saddle that was converged on DFT's forces, with a negative curvature along its mode. DFT relaxations from its two sides gave the structures before and after it. Those could stop at 0.05 eV/Å, so either may be a shelf and no true minimum.", "top_above_the_reactants_eV": {"rev-vdW-DF2": 1.59, "r²SCAN+rVV10": 1.73, "optB88-vdW": 1.59, "RPBE": 1.63, "range": "0.14 eV, 9% of their mean size (0.14 eV without RPBE)"}, "top_above_the_free_molecule_eV": {"rev-vdW-DF2": -0.45, "r²SCAN+rVV10": -0.59, "optB88-vdW": -0.39, "RPBE": 0.46, "range": "1.05 eV, 222% of their mean size (0.20 eV without RPBE)", "signs": "differ, but only by RPBE's"}, "reaction_energy_eV": {"rev-vdW-DF2": 0.72, "r²SCAN+rVV10": 0.66, "optB88-vdW": 0.71, "RPBE": 0.78, "range": "0.12 eV, 17% of their mean size (0.06 eV without RPBE)", "signs": "agree"}, "rates": {"about": "By transition-state theory, at kT/h over the highest in free energy of the top and the two sides, with no tunnelling, diffusion or count of equivalent paths. Where two fragments meet, a constant is per site, and is to be multiplied by both coverages. The adsorbate's atoms vibrate harmonically on a rigid slab, with imaginary modes and those under 50 cm⁻¹ raised to that, which understates the entropy of what is loosely bound.", "°C": [200, 300, 400], "forward": {"rev-vdW-DF2_zero_point_change_to_the_top_eV": -0.2, "rev-vdW-DF2_prefactor_over_the_top_at_300_°C_per_s": "8.8e+12", "log10_rate_constant_per_s": {"rev-vdW-DF2": [-2.0, 0.6, 2.5], "r²SCAN+rVV10": [-3.5, -0.6, 1.5], "optB88-vdW": [-2.0, 0.7, 2.6], "RPBE": [-2.4, 0.3, 2.3], "range": [1.5, 1.3, 1.1], "range_without_RPBE": [1.5, 1.3, 1.1]}}, "backward": {"rev-vdW-DF2_zero_point_change_to_the_top_eV": -0.11, "rev-vdW-DF2_prefactor_over_the_top_at_300_°C_per_s": "1.2e+13", "log10_rate_constant_per_s": {"rev-vdW-DF2": [4.8, 6.3, 7.3], "r²SCAN+rVV10": [2.7, 4.6, 5.9], "optB88-vdW": [4.7, 6.2, 7.3], "RPBE": [5.0, 6.5, 7.5], "range": [2.3, 1.9, 1.6], "range_without_RPBE": [2.1, 1.7, 1.4]}}, "from_the_gas": {"about": "Of an ideal gas that is trapped at every collision, and then either leaves or takes this step, on 15 sites a nm².", "collisions_per_site_and_s_at_10_Pa": [13000.0, 12000.0, 11000.0], "log10_chance_per_collision": {"rev-vdW-DF2": [-0.1, -0.5, -1.0], "r²SCAN+rVV10": [0.0, 0.0, -0.3], "optB88-vdW": [-0.3, -0.8, -1.4], "RPBE": [-9.0, -8.2, -7.7], "range": [9.0, 8.2, 7.4], "range_without_RPBE": [0.3, 0.8, 1.1]}}}, "in_rev-vdW-DF2": {"apart": {"CH2CCH2*": "C to 1 Si (×2); C to 1 Ni and 1 Si", "CH2CCH*": "C to 1 Ni and 1 Si (×2); C to 1 Si", "H*": "H to 1 Si"}, "along_the_path": {"before": {"eV_against_the_top_on_the_structures_mesh": -1.61, "parting_C1–H2_Å": 1.1, "bonded": "C to 1 Si (×2); C to 1 Ni and 1 Si"}, "top": {"eV_against_the_top_on_the_structures_mesh": 0.0, "parting_C1–H2_Å": 1.9, "bonded": "C to 1 Si (×2); H to 1 Si; C to 1 Ni and 1 Si"}, "after": {"eV_against_the_top_on_the_structures_mesh": -0.92, "parting_C1–H2_Å": 4.17, "bonded": "C to 1 Ni and 1 Si (×2); H to 1 Si; C to 1 Si"}}, "at_the_top": {"bonds_to_the_slab_Å": {"C1–Si(s)": [1.89], "H2–Si(s)": [1.67], "C4–Si(s)": [1.95], "C4–Ni(s)": [2.1], "C5–Si(s)": [1.99]}, "own_bonds_Å": {"C1–H3": 1.1, "C1–C4": 1.45, "C4–C5": 1.52, "C5–H6": 1.1, "C5–H7": 1.1}, "bader_charge_e": -2.17, "bader_charges_e": {"C1": -0.7, "H2": -0.32, "H3": 0.04, "C4": -0.69, "C5": -0.55, "H6": 0.03, "H7": 0.03}, "work_function_eV": {"clean": 4.74, "with_it": 4.49}, "d_band_centre_of_the_bonded_atoms_when_clean_eV": -2.67, "largest_move_of_a_slab_atom_Å": 0.27, "wavenumbers_cm-1": "924i 197 266 333 387 444 504 609 678 716 751 903 1021 1045 1131 1145 1231 1377 2923 2964 2991", "structure_Å": "C1 0.00 0.00 1.49; H2 1.82 0.51 1.35; H3 -0.25 0.28 2.52; C4 -0.23 -1.37 1.09; C5 -1.37 -2.17 1.69; H6 -1.12 -3.21 1.98; H7 -1.86 -1.67 2.54; Si(s) -0.57 0.99 -0.01; Si(s) 2.93 0.92 0.16; Ni(s) -0.67 -1.21 -0.95; Si(s) 1.15 -2.30 0.06; Si(s) -2.53 -2.34 0.08"}}, "notes": ["No barrier was sought between the gas and its adsorbed state."], "run_times": ["a search for a fragment's poses with the learned potential PET-MAD (115 atoms): 542 s on 16 vCPUs (Intel Xeon).", "a search for a step's saddles with the learned potential PET-MAD (115 atoms): 768 s on 16 vCPUs (AMD EPYC).", "rev-vdW-DF2 search for a saddle and its ends in our DFT code, with the learned potential PET-MAD choosing the steps (115 atoms): 713 s on 16 vCPUs (AMD EPYC).", "rev-vdW-DF2 relaxation of a slab in our DFT code (108 atoms): 33 s on 16 vCPUs (AMD EPYC).", "rev-vdW-DF2 single point on a slab in our DFT code, with a search for lower electronic states, 3 runs (108 to 115 atoms): 26 to 397 s each on 16 vCPUs (AMD EPYC).", "r²SCAN+rVV10 single point on a slab in our DFT code, with a search for lower electronic states, 2 runs (108 to 115 atoms): 128 to 151 s each on 16 vCPUs (AMD EPYC).", "optB88-vdW single point on a slab in our DFT code, with a search for lower electronic states, 2 runs (108 to 115 atoms): 47 to 62 s each on 16 vCPUs (AMD EPYC).", "RPBE single point on a slab in our DFT code, with a search for lower electronic states, 2 runs (108 to 115 atoms): 45 to 46 s each on 16 vCPUs (AMD EPYC).", "searches for saddles and their ends with a learned potential, and not DFT (115 atoms): 23 s on one shared H100.", "rev-vdW-DF2 force constants of an adsorbate by finite differences in our DFT code, 2 runs (115 atoms): 325 to 343 s each on 16 vCPUs (AMD EPYC)."]}